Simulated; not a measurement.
{"formula": "NiTiMoO6", "space_group": "P4_2nm", "property": "Bader charges", "method": {"name": "r²SCAN+U (U = 2.4 eV on Ni, 1.4 eV on Ti and 2.7 eV on Mo), with Bader's analysis of the density", "program": "our DFT code", "known_error": "In our tests on over 100 crystals, our DFT code's and VASP's mean charges of an element differed by 0.01 e in the median, and by about 0.3 e at most, in perchlorates, where our DFT code's match a calculation with all the electrons."}, "notes": ["A Bader charge is not an oxidation state: in a salt it's usually smaller, and in an alloy it also counts how the atoms share the space.", "Our own script averages the atoms' charges, and gives any maximum of the density on a bond between two like atoms of a non-metal or metalloid to those atoms.", "The remaining notes are on the crystal's structure and ground state.", "In our tests on oxides of divalent Mn or Ni, the gap in r²SCAN with a U was mostly too narrow, by up to 1.8 eV.", "r²SCAN+U can choose the wrong magnetic order, or give one to a crystal that really has none."], "structure": {"cell": {"a": 4.645, "c": 8.86}, "sites": [["Ni", "2a", 0, 0, 0], ["Ti", "2a", 0, 0, 0.3286], ["Mo", "2a", 0, 0, 0.6661], ["O", "4c", 0.189, 0.189, 0.5027], ["O", "4c", 0.2018, 0.2018, 0.82], ["O", "4c", 0.2061, 0.2061, 0.1729]], "relaxed_in": "r²SCAN+U (U = 2.4 eV on Ni, 1.4 eV on Ti and 2.7 eV on Mo)", "starting_structure": "a calculated one from the Alexandria database"}, "values": {"mean_charges_e": {"Ni": 1.41, "Ti": 2.42, "Mo": 2.96, "O": -1.13}, "mean_basin_volumes_Å3": {"Ni": 8.6, "Ti": 6.8, "Mo": 8.3, "O": 12.0}}, "ground_state": {"method": "r²SCAN+U", "program": "our DFT code", "energy_above_hull_meV_per_atom": 57, "magnetic_order": "antiferromagnetic"}, "run_times": {"this_property": ["Our DFT code, r²SCAN+U single point with Bader charges (36 atoms, 96 k-points, spin-polarised): 81 s on 16 vCPUs (AMD EPYC)."]}}